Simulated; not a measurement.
{"material": "amorphous SiO₂/largely crystalline HfO₂ with an oxide layer of 75% Pb and 25% V", "family": "dipole layers between amorphous silica and largely crystalline hafnia", "design": {"dopant": "Pb", "codopant": "V", "share": 25}, "added_cations_1e14_per_cm2": {"Pb": 5.44, "V": 1.81}, "method": "Learned potentials made this structure. NEP89 quenched the two films, and PET-MAD relaxed them, and then, with every mass set to 25 u, melted the middle of the stack at 5000 K, held it at 3200 K for 4.5 ps, cooled it to 1400 K in 9 ps and then to 100 K, and relaxed it. r²SCAN at 500 eV (PAW, Γ point, dipole correction) then relaxed it for up to 12 steps, towards 0.12 eV/Å. Atoms tagged 0 stayed where the potentials put them, and those tagged 2 moved as one body. The undoped stacks' and crystalline oxides' values were calculated beforehand in the DFT code, with the same PAW files. A threshold shift is the vacuum step of a blank, which is the same stack with a layer of HfO₂, less this stack's.", "check_against_measurements": "This method missed its check: for six elements, differences between mean shifts were 0.32 V off, where 0.25 was allowed and predicting no change gives 0.44. That supports a large change's direction, and not its size. The other quantities are unchecked. No measured shift was compared for Pb. No measured shift was compared for V.", "limits": "There is no silicon channel, gate metal or fixed charge, and the layer was put at the interface by hand. The potentials have no explicit long-range electrostatics. PET-MAD's energies favour large dipoles more than r²SCAN's do, so it probably exaggerates differences between layers. The slab's free faces can set its gap. The melt's height is fixed by an assumed volume for each oxide, which the added thickness mostly repeats.", "note": "This is one small glass. Its step scatters from glass to glass by 0.6 to 1.2 V, depending on the layer, so only the mean of many is a prediction. A state's shares are as the DFT code divides it among the atoms, and another division would give other shares.", "zero_of_the_shifts": "The blank only adds HfO₂ to HfO₂, which should shift nothing, yet its vacuum step lies 0.26 ± 0.05 V from that of the stack with no layer, for an unknown cause. So the zero of these shifts is unsure by about that much, and those from the blank were mostly more negative than the measured ones.", "threshold_shift_of_all_cells_V": {"mean": -0.784, "standard_error": 0.07, "cells": 127, "mean_from_the_stack_with_no_layer": -0.523}, "r2SCAN": {"vacuum_step_hafnia_less_silica_eV": -0.496, "slab_gap_eV": 1.881, "highest_filled_state_shares": {"O": 0.95, "Si": 0.0, "Hf": 0.05, "Pb": 0.0, "V": 0.0}, "lowest_empty_state_shares": {"O": 0.25, "Si": 0.0, "Hf": 0.03, "Pb": 0.0, "V": 0.71}, "threshold_shift_V": -1.329, "largest_force_left_eV_per_angstrom": 0.077, "dopants": {"Pb": {"effective_coordination_number": 3.11, "oxygen_bond_angstrom": 2.297, "share_of_its_oxygens_on_Si": 0.6, "share_of_its_oxygens_on_Hf": 0.4}, "V": {"effective_coordination_number": 4.75, "oxygen_bond_angstrom": 1.804, "share_of_its_oxygens_on_Si": 0.09, "share_of_its_oxygens_on_Hf": 1.0}}, "Si_O_Si_bridges": 40, "oxygens_on_one_Si": 15, "O_O_bonds": 0}, "structure_from_the_learned_potentials": {"cell_angstrom": [10.5, 10.5, 30.0], "elements": "O Si O O O O O O Si Si O O O Si O O O Si O O Si O O O Si Si O Si Si Si Si O O O O O O Si Si O Si O Si O O O O O Si Si O O O Si O O O Si O O Si O Si O O Si Si O O O O O Hf O O O Hf O O O O O O O O O Hf O Hf O O O O O O O Hf O O O O O Hf O Hf O O O Hf O Hf Hf Hf O O O Hf O Hf Hf O O O Hf Hf O Hf O Hf O O Hf O O O Hf O Hf Hf Hf O Hf O O O Pb O Pb O V O O O O O Pb O O Pb V Pb Pb O", "tags": "1100001100011111010100011011000110001000100101011100010010010101011010002121112222112222121221221112211112122222121211112112212221221111121221111111111111111111111", "positions_angstrom": [[2.451, 3.8, 16.576], [0.745, 1.221, 9.449], [7.84, 9.416, 5.841], [8.157, 5.403, 7.63], [1.144, 0.239, 6.088], [3.814, 4.537, 5.828], [6.708, 8.928, 10.453], [6.706, 0.944, 9.902], [5.002, 1.686, 6.363], [2.759, 5.348, 6.791], [5.724, 2.92, 5.617], [3.268, 9.594, 16.788], [4.355, 10.186, 9.861], [3.152, 10.2, 10.914], [3.918, 3.753, 12.514], [6.435, 4.618, 12.139], [7.448, 3.324, 9.139], [10.291, 3.819, 11.136], [1.737, 1.59, 8.21], [1.755, 0.264, 10.392], [8.158, 5.497, 6.003], [0.932, 2.723, 5.89], [3.029, 6.828, 6.209], [9.438, 4.719, 10.039], [8.061, 8.356, 11.208], [9.995, 9.21, 8.893], [9.458, 8.649, 10.351], [0.901, 4.068, 17.065], [6.322, 9.556, 6.407], [4.019, 7.942, 6.825], [8.679, 4.283, 8.681], [7.669, 6.74, 11.245], [9.246, 3.39, 12.343], [1.177, 5.092, 6.69], [6.14, 9.698, 8.025], [0.122, 8.522, 5.845], [0.285, 2.43, 10.389], [4.744, 5.787, 8.687], [5.435, 4.437, 6.072], [9.903, 0.354, 8.943], [6.166, 6.127, 11.508], [5.652, 0.36, 5.747], [0.051, 3.935, 6.468], [5.35, 5.8, 10.143], [9.838, 3.474, 7.862], [5.167, 3.012, 10.347], [8.956, 8.503, 7.881], [5.272, 7.002, 12.491], [9.63, 1.378, 17.081], [6.176, 2.353, 9.277], [4.578, 7.365, 8.262], [5.369, 8.294, 5.993], [9.338, 4.465, 5.514], [3.704, 4.678, 17.145], [8.583, 6.984, 5.603], [2.973, 9.179, 6.734], [0.986, 4.678, 11.738], [1.333, 9.26, 6.692], [5.412, 1.902, 7.908], [10.317, 0.437, 18.27], [9.041, 8.372, 6.259], [3.35, 9.623, 12.319], [1.845, 1.586, 6.59], [8.058, 8.938, 12.695], [5.596, 4.886, 7.634], [5.348, 3.304, 11.971], [5.985, 10.042, 9.569], [3.397, 1.702, 6.18], [0.18, 5.299, 16.281], [3.217, 5.222, 8.374], [0.969, 8.95, 8.248], [6.674, 5.241, 5.373], [6.535, 7.747, 24.2], [5.009, 1.042, 19.172], [10.491, 6.008, 24.574], [1.46, 5.584, 20.898], [8.26, 7.474, 20.376], [9.287, 2.488, 21.004], [2.433, 9.504, 24.621], [5.238, 9.496, 24.57], [2.752, 4.249, 22.797], [0.032, 4.26, 22.61], [6.702, 9.02, 20.447], [5.658, 7.192, 18.383], [2.434, 5.998, 24.615], [8.007, 0.75, 22.81], [6.533, 0.747, 24.197], [7.679, 9.501, 24.627], [2.868, 1.122, 20.276], [0.038, 0.751, 22.614], [8.15, 2.035, 17.543], [10.484, 2.512, 24.564], [2.757, 0.749, 22.806], [8.687, 7.217, 18.464], [5.288, 7.741, 22.612], [8.01, 7.754, 22.816], [4.392, 7.91, 17.047], [0.113, 2.677, 16.905], [2.757, 0.793, 18.316], [5.281, 4.246, 22.604], [2.427, 2.503, 24.616], [5.583, 7.6, 15.52], [6.156, 0.469, 20.701], [9.25, 9.355, 20.964], [6.514, 2.986, 16.593], [0.04, 7.765, 22.621], [3.892, 4.564, 18.786], [8.004, 4.255, 22.804], [3.872, 5.998, 23.087], [7.675, 2.5, 24.616], [9.122, 6.004, 23.1], [1.284, 4.253, 24.194], [2.414, 6.167, 19.384], [5.287, 0.743, 22.609], [4.239, 9.783, 20.956], [5.237, 5.992, 24.566], [5.068, 7.8, 20.325], [6.496, 3.664, 18.6], [10.23, 7.081, 17.16], [0.12, 4.184, 20.503], [5.232, 2.499, 24.563], [9.28, 5.902, 20.996], [0.958, 7.52, 18.764], [1.29, 7.754, 24.204], [1.284, 0.753, 24.198], [4.034, 6.052, 20.857], [3.873, 9.5, 23.092], [7.68, 5.997, 24.625], [9.117, 2.504, 23.09], [7.993, 0.894, 19.732], [10.489, 9.512, 24.585], [3.868, 2.5, 23.086], [9.36, 0.607, 15.709], [5.608, 9.672, 17.552], [6.024, 2.05, 12.681], [10.121, 0.599, 20.402], [6.658, 2.708, 20.794], [6.53, 4.248, 24.192], [1.664, 9.432, 18.236], [9.126, 9.504, 23.104], [2.758, 7.752, 22.809], [5.352, 4.351, 20.378], [1.212, 2.274, 20.368], [1.415, 10.11, 20.194], [9.04, 3.912, 19.116], [8.397, 4.981, 13.671], [5.159, 1.524, 16.422], [2.644, 5.38, 12.954], [8.908, 7.605, 15.731], [7.902, 2.701, 19.466], [1.055, 4.66, 18.593], [7.555, 3.303, 14.949], [3.363, 8.1, 19.058], [4.01, 2.667, 20.991], [0.699, 8.747, 16.573], [7.14, 6.387, 16.764], [6.562, 6.206, 20.544], [5.06, 4.371, 16.352], [5.638, 8.896, 13.553], [4.5, 0.392, 17.544], [9.998, 9.249, 14.609], [8.043, 1.555, 13.302], [3.185, 6.237, 17.041]]}, "structure_after_r2SCAN": {"cell_angstrom": [10.5, 10.5, 30.0], "elements": "O Si O O O O O O Si Si O O O Si O O O Si O O Si O O O Si Si O Si Si Si Si O O O O O O Si Si O Si O Si O O O O O Si Si O O O Si O O O Si O O Si O Si O O Si Si O O O O O Hf O O O Hf O O O O O O O O O Hf O Hf O O O O O O O Hf O O O O O Hf O Hf O O O Hf O Hf Hf Hf O O O Hf O Hf Hf O O O Hf Hf O Hf O Hf O O Hf O O O Hf O Hf Hf Hf O Hf O O O Pb O Pb O V O O O O O Pb O O Pb V Pb Pb O", "tags": "1100001100011111010100011011000110001000100101011100010010010101011010002121112222112222121221221112211112122222121211112112212221221111121221111111111111111111111", "positions_angstrom": [[2.467, 3.756, 16.085], [0.753, 1.22, 9.444], [7.84, 9.416, 5.841], [8.157, 5.403, 7.63], [1.144, 0.239, 6.088], [3.814, 4.537, 5.828], [6.736, 8.906, 10.412], [6.719, 0.94, 9.893], [5.002, 1.686, 6.363], [2.759, 5.348, 6.791], [5.724, 2.92, 5.617], [3.346, 9.513, 16.332], [4.374, 10.174, 9.903], [3.122, 10.119, 10.897], [3.888, 3.729, 12.489], [6.418, 4.586, 12.129], [7.448, 3.324, 9.139], [10.357, 3.86, 11.082], [1.737, 1.59, 8.21], [1.755, 0.258, 10.379], [8.158, 5.497, 6.003], [0.932, 2.723, 5.89], [3.029, 6.828, 6.209], [9.466, 4.753, 10.005], [8.071, 8.305, 11.163], [9.995, 9.21, 8.893], [9.482, 8.612, 10.335], [0.915, 4.007, 16.579], [6.322, 9.556, 6.407], [4.019, 7.942, 6.825], [8.679, 4.283, 8.681], [7.674, 6.701, 11.214], [9.338, 3.403, 12.274], [1.177, 5.092, 6.69], [6.14, 9.698, 8.025], [0.122, 8.522, 5.845], [0.326, 2.463, 10.34], [4.744, 5.787, 8.687], [5.435, 4.437, 6.072], [9.903, 0.354, 8.943], [6.172, 6.078, 11.492], [5.652, 0.36, 5.747], [0.051, 3.935, 6.468], [5.379, 5.76, 10.114], [9.838, 3.474, 7.862], [5.159, 2.996, 10.344], [8.956, 8.503, 7.881], [5.249, 6.998, 12.395], [9.653, 1.315, 16.641], [6.172, 2.351, 9.282], [4.578, 7.365, 8.262], [5.369, 8.294, 5.993], [9.338, 4.465, 5.514], [3.726, 4.601, 16.698], [8.583, 6.984, 5.603], [2.973, 9.179, 6.734], [1.036, 4.741, 11.679], [1.333, 9.26, 6.692], [5.412, 1.902, 7.908], [10.377, 0.403, 17.819], [9.041, 8.372, 6.259], [3.243, 9.426, 12.256], [1.845, 1.586, 6.59], [8.074, 8.906, 12.639], [5.596, 4.886, 7.634], [5.332, 3.288, 11.978], [5.994, 10.038, 9.57], [3.397, 1.702, 6.18], [0.182, 5.212, 15.753], [3.217, 5.222, 8.374], [0.969, 8.95, 8.248], [6.674, 5.241, 5.373], [6.665, 7.698, 23.74], [5.129, 1.009, 18.686], [10.622, 5.959, 24.114], [1.568, 5.504, 20.43], [8.374, 7.446, 19.948], [9.368, 2.448, 20.532], [2.564, 9.456, 24.161], [5.368, 9.447, 24.11], [2.882, 4.2, 22.337], [0.163, 4.211, 22.15], [6.804, 8.973, 19.975], [5.697, 7.039, 17.97], [2.564, 5.95, 24.155], [8.138, 0.701, 22.349], [6.664, 0.698, 23.737], [7.81, 9.452, 24.167], [2.945, 1.09, 19.82], [0.169, 0.702, 22.153], [8.189, 1.962, 17.15], [10.614, 2.463, 24.104], [2.888, 0.7, 22.346], [8.77, 7.213, 18.019], [5.419, 7.692, 22.152], [8.141, 7.705, 22.356], [4.453, 7.829, 16.643], [0.132, 2.614, 16.425], [2.864, 0.726, 17.863], [5.411, 4.197, 22.144], [2.558, 2.454, 24.156], [5.695, 7.501, 15.174], [6.243, 0.411, 20.239], [9.362, 9.307, 20.506], [6.525, 2.9, 16.229], [0.171, 7.716, 22.161], [3.906, 4.468, 18.333], [8.135, 4.206, 22.344], [4.002, 5.949, 22.627], [7.805, 2.452, 24.155], [9.253, 5.955, 22.64], [1.414, 4.204, 23.734], [2.504, 6.116, 18.931], [5.417, 0.694, 22.149], [4.351, 9.739, 20.491], [5.367, 5.943, 24.106], [5.178, 7.741, 19.894], [6.549, 3.634, 18.184], [10.308, 7.019, 16.716], [0.187, 4.157, 20.03], [5.363, 2.45, 24.103], [9.402, 5.858, 20.528], [1.044, 7.458, 18.319], [1.42, 7.705, 23.744], [1.415, 0.704, 23.738], [4.14, 5.987, 20.396], [4.004, 9.451, 22.632], [7.81, 5.948, 24.165], [9.248, 2.456, 22.63], [8.088, 0.83, 19.308], [10.62, 9.463, 24.124], [3.998, 2.451, 22.626], [9.345, 0.539, 15.276], [5.666, 9.554, 17.163], [5.988, 2.019, 12.68], [10.213, 0.552, 19.945], [6.747, 2.649, 20.359], [6.66, 4.199, 23.732], [1.752, 9.36, 17.792], [9.257, 9.455, 22.644], [2.889, 7.703, 22.349], [5.429, 4.287, 19.923], [1.297, 2.233, 19.896], [1.504, 10.075, 19.734], [9.086, 3.88, 18.655], [8.628, 5.033, 13.623], [5.232, 1.398, 15.947], [2.692, 5.395, 12.957], [9.015, 7.53, 15.289], [7.989, 2.64, 19.046], [1.067, 4.639, 18.092], [7.686, 3.286, 14.707], [3.45, 8.052, 18.623], [4.119, 2.613, 20.522], [0.752, 8.701, 16.162], [7.214, 6.289, 16.458], [6.683, 6.184, 20.118], [5.087, 4.286, 15.919], [5.654, 8.923, 13.385], [4.575, 0.305, 17.103], [10.078, 9.19, 14.169], [8.108, 1.568, 13.083], [3.226, 6.169, 16.593]]}, "run_times": ["melt and quench of 2 cells with the learned potential PET-MAD, 64 runs (163 atoms): 3,244 to 5,828 s each on 4 vCPUs (AMD EPYC, Intel Xeon).", "r²SCAN relaxation, 127 runs (163 atoms): 108 to 819 s each on 16 vCPUs (AMD EPYC, Intel Xeon).", "HSE06 single point, 4 runs (163 atoms): 756 to 891 s each on 16 vCPUs (AMD EPYC)."]}